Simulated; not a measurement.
{"step": "AlBr* + H* → Al* + HBr*", "face": "W(110)", "about": "Part of a network of reactions for the thermal atomic layer deposition of W on itself. The slab was cut from the crystal at rev-vdW-DF2's lattice (a = 3.172 Å), and is 6.7 Å thick, with its lowest 50% of atoms held. In rev-vdW-DF2's tests of this slab with Cl, CO and an adatom, a finer k-mesh than the energies' moved an energy of adsorption by up to 0.04 eV (2.1%), a wider cell (where the site was the same) by 0.010 eV (0.5%), and more held layers by 0.02 eV (0.8%), where the percentages are of those energies' mean size.", "method": "Plane-wave PAW DFT in our DFT code. rev-vdW-DF2 made the structures and vibrations, from starts that learned potentials proposed, and r²SCAN+rVV10, optB88-vdW and RPBE are single points on those structures. optB88-vdW is close kin to rev-vdW-DF2, so their agreement shows little, and RPBE has no dispersion, so it binds large fragments too weakly. A star marks what is adsorbed. Each fragment is alone in its cell on a clean face, where a film that grows is crowded and rough. Energies are electronic, with no zero-point energy unless they say so. The slab is W64, with its lowest 32 atoms held, in a cell of 1.14 nm² by 25 Å, with a dipole correction. Its k-mesh is 3×3 for structures and 3×3 for energies, which are extrapolated from a Gaussian smearing of 0.2 eV. Each energy had a search for lower electronic states. rev-vdW-DF2's also tested for a magnet, and the other methods have spin only where it found one. Wavenumbers are with the slab held still, so by the reduced mass the stretch of a bond to one of its atoms is too low, by up to about half where that atom is much the lighter. Reactants and products are each at their lowest found, and apart, from runs that aren't among those timed here. Atoms count as bonded within 1.22 times the sum of their covalent radii plus 0.1 Å, and hollows of different stacking aren't told apart.", "search": "The learned potential PET-MAD began 18 scans and 40 guesses with the bonds half made, and refined the lowest, which it also tried at 24 other places. Another learned potential climbed from 32 copies of the lowest tops. DFT tried 2 of the lowest paths, and a lower one may exist. Moves between sites and conformers are taken to be faster than the step. One calculator jumped between all these structures, which is the likely cause of any warning on its trajectory's energy.", "known_errors": ["Against 15 barriers of small molecules on Ru, Rh, Ir and NiAl, derived from measurements (three are those of functionals that match molecular beams, one of them RPBE), the mean absolute error was 0.41 eV (46% of the mean size) in rev-vdW-DF2, 0.50 (55%) in r²SCAN+rVV10, 0.35 (39%) in optB88-vdW and 0.16 (18%) in RPBE. On average rev-vdW-DF2 put the 7 from the gas 0.56 eV (77%) too low, the 5 splittings on the surface 0.29 eV (31%) too low and the 3 recombinations 0.28 eV (22%) too high. In rev-vdW-DF2, 29 differences between them of over 0.2 eV (0.87 on average) were 58% off, and 86% had the right sign. So rev-vdW-DF2 missed our pass mark (0.2 eV and 25%, with differences under 50% off and 85% right in sign). RPBE met it. Trends between faces are barely tested. No measured case had a halogen, a precursor or a large ligand, or was on Mo or a silicide.", "In all 26 whole reactions that were checked against tabulated enthalpies (of metal halides, carbonyls and RuO₄), all four methods put the way from the gaseous precursor to the film too far uphill, by a mean 1.6 to 1.9 eV a molecule (47% to 57% of the mean size). Their spread doesn't show this error, and how it's shared among the steps is unknown.", "A random 162 steps were searched again on PET-MAD alone, about three times as hard and from another seed. In rev-vdW-DF2 its top was over 0.1 eV lower (about 14% of a typical barrier) in 24, and that much higher in 11. Only 10 of the lower ones were converged saddles that lead to the products, and those were at most 0.5 eV lower.", "As a test of the program alone, VASP made r²SCAN+rVV10 single points on the same structures for 1099 steps of smaller fragments without spin. Its barriers differed from our DFT code's by a mean 0.004 eV (0.6% of their mean size), and by at most 0.03."], "outcome": "On the lowest proposed path DFT found no saddle, and its products relaxed straight back to the reactants. The path may rise further, so the barrier is a lower bound for it. The top is no stationary point: DFT relaxed it with its reacting coordinates held where PET-MAD's path was highest, and with springs on any other bond within the adsorbate that was about to part.", "reaction_energy_eV": {"rev-vdW-DF2": 2.15, "r²SCAN+rVV10": 2.39, "optB88-vdW": 2.17, "RPBE": 2.4, "range": "0.25 eV, 11% of their mean size (0.24 eV without RPBE)", "signs": "agree"}, "in_rev-vdW-DF2": {"apart": {"AlBr*": "Al to 4 W", "H*": "H to 3 W", "Al*": "Al to 4 W", "HBr*": "Br to 1 W"}, "along_the_path": {"before": {"eV_against_the_top_on_the_structures_mesh": -2.25, "parting_Al1–Br2_Å": 2.27, "forming_Br2–H3_Å": 4.95, "bonded": "Al to 4 W; H to 3 W"}, "top": {"eV_against_the_top_on_the_structures_mesh": 0.0, "parting_Al1–Br2_Å": 3.98, "forming_Br2–H3_Å": 1.46, "bonded": "Al to 4 W"}}, "at_the_top": {"bonds_to_the_slab_Å": {"Al1–W(s)": [2.58, 2.58, 2.88, 2.97]}, "own_bonds_Å": {"Br2–H3": 1.46}, "bader_charge_e": 0.54, "bader_charges_e": {"Al1": 0.7, "Br2": -0.23, "H3": 0.06}, "work_function_eV": {"clean": 5.02, "with_it": 4.98}, "d_band_centre_of_the_bonded_atoms_when_clean_eV": 0.0, "largest_move_of_a_slab_atom_Å": 0.07, "wavenumbers_cm-1": "289i 168i 25 33 71 119 212 289 1960", "structure_Å": "Al1 0.00 0.00 1.96; Br2 -3.04 2.00 3.58; H3 -3.13 2.16 2.13; W(s) 1.76 -1.24 0.05; W(s) 0.90 1.39 -0.01; W(s) -1.01 -1.31 -0.01; W(s) -1.86 1.32 0.06"}}, "run_times": ["a search for a fragment's poses with the learned potential PET-MAD (66 atoms): 86 s on 16 vCPUs (AMD EPYC).", "a search for a step's saddles with the learned potential PET-MAD (67 atoms): 595 s on 16 vCPUs (Intel Xeon).", "rev-vdW-DF2 search for a saddle and its ends in our DFT code, with the learned potential PET-MAD choosing the steps (67 atoms): 5,374 s on 16 vCPUs (AMD EPYC).", "rev-vdW-DF2 relaxation of a slab in our DFT code (64 atoms): 78 s on 16 vCPUs (Intel Xeon).", "rev-vdW-DF2 single point on a slab in our DFT code, with a search for lower electronic states, 3 runs (64 to 67 atoms): 122 to 417 s each on 16 vCPUs (AMD EPYC, Intel Xeon).", "r²SCAN+rVV10 single point on a slab in our DFT code, with a search for lower electronic states, 2 runs (64 to 67 atoms): 151 to 191 s each on 16 vCPUs (AMD EPYC, Intel Xeon).", "optB88-vdW single point on a slab in our DFT code, with a search for lower electronic states, 2 runs (64 to 67 atoms): 45 to 73 s each on 16 vCPUs (AMD EPYC, Intel Xeon).", "RPBE single point on a slab in our DFT code, with a search for lower electronic states, 2 runs (64 to 67 atoms): 29 to 62 s each on 16 vCPUs (AMD EPYC).", "searches for saddles and their ends with a learned potential, and not DFT (67 atoms): 22 s on one shared H100.", "rev-vdW-DF2 force constants of an adsorbate by finite differences in our DFT code (67 atoms): 603 s on 16 vCPUs (AMD EPYC)."]}